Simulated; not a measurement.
{"formula": "C3H9ClN4O7", "space_group": "P-1", "property": "refractive index and optical absorption", "method": {"name": "r²SCAN+rVV10 by independent particles, moved to HSE06's gap, without excitons, local fields, phonons or spin–orbit coupling", "program": "dft", "known_error": "In our tests on three crystals of molecules or rare-gas atoms the refractive index was 6 to 9% too high, partly because their relaxed cells are denser than the measured ones."}, "notes": ["The onsets rest on HSE06's gap, which is too narrow in such crystals, and leave out excitons, which lower a real edge and so take back much of that error, or reverse it. In our two tests, that gap lay 0.3 and 0.4 eV above the measured edge of absorption.", "Coordinates of k are in the reciprocal axes of the conventional cell.", "The remaining notes are on the crystal's structure and ground state.", "In a crystal of molecules, the gap in r²SCAN+rVV10 was typically 35 to 45% narrower than by G₀W₀ in our tests."], "structure": {"cell": {"a": 6.663, "b": 7.787, "c": 9.886, "alpha": 89.37, "beta": 99.66, "gamma": 114.94}, "sites": [["C", "2i", 0.1588, 0.3483, 0.2626], ["C", "2i", 0.2094, 0.5395, 0.1995], ["C", "2i", 0.3217, 0.7108, 0.2993], ["H", "2i", 0.0251, 0.2014, 0.0709], ["H", "2i", 0.0652, 0.935, 0.8033], ["H", "2i", 0.0522, 0.5439, 0.1494], ["H", "2i", 0.1014, 0.3413, 0.3604], ["H", "2i", 0.17, 0.7744, 0.8481], ["H", "2i", 0.3044, 0.3161, 0.2769], ["H", "2i", 0.3149, 0.5602, 0.1216], ["H", "2i", 0.3187, 0.5483, 0.8506], ["H", "2i", 0.4963, 0.7356, 0.9257], ["O", "2i", 0.0011, 0.6204, 0.3947], ["O", "2i", 0.2672, 0.9902, 0.2969], ["O", "2i", 0.2974, 0.0753, 0.6366], ["O", "2i", 0.3215, 0.7456, 0.5359], ["O", "2i", 0.357, 0.9051, 0.1157], ["O", "2i", 0.3678, 0.6854, 0.8504], ["O", "2i", 0.4001, 0.3738, 0.5989], ["N", "2i", 0.026, 0.8004, 0.835], ["N", "2i", 0.2046, 0.6902, 0.4236], ["N", "2i", 0.3146, 0.8873, 0.2309], ["N", "2i", 0.4327, 0.2397, 0.6407], ["Cl", "2i", 0.2166, 0.2536, 0.911]], "relaxed_in": "r²SCAN+rVV10", "starting_structure": "a measured one from the Crystallography Open Database"}, "values": {"refractive_index_at_long_wavelengths": 1.68, "electronic_permittivity": 2.83, "refractive_index_at_589_nm": 1.71, "refractive_index_at_589_nm_by_polarisation": {"at 21° from a": 1.7, "at 43° from c": 1.71, "at 48° from b": 1.73}, "birefringence_at_long_wavelengths": 0.031, "birefringence_at_589_nm": 0.033, "abbe_number": 30, "onset_of_direct_absorption_at_1_per_μm_eV": 3.9, "onset_above_band_gap_eV": 0.04, "onset_of_direct_absorption_at_10_per_μm_eV": 5.14, "direct_absorption_at_589_nm_per_μm": 0, "efficiency_of_an_ideal_solar_cell_0.5_μm_thick_by_direct_absorption_percent": 0.1}, "ground_state": {"method": "r²SCAN+rVV10", "program": "dft", "energy_above_hull_meV_per_atom": 550, "magnetic_order": "none"}, "notes_on_the_results": {"notes": ["Every transition is moved up by 1.13 eV, which makes the least direct gap 3.89 eV, as in HSE06. The band gap in HSE06 is 3.86 eV, and without phonons nothing is absorbed between the two.", "The transition across r²SCAN+rVV10's least direct gap, at a point near k = (0.24, 0.29, 0.34), is forbidden or nearly so: its Kane energy 2|p|²/m is under 0.01 eV. The first transition at that point whose mean Kane energy is 1 eV or more lies 2.38 eV higher.", "Some polarisation reaches 1 per μm at 3.89 eV, and at 4.00 eV all of them do, a spread of 0.11 eV. The first polarisation lies at 38° from c and the last at 8° from b, 75° apart.", "Up to 11 eV, the mean ε₂, smoothed by 0.1 eV, has peaks of 0.53 at 4.2 eV and 4.2 at 6.3 eV."]}, "run_times": {"this_property": ["HSE06 single point with band energies (48 atoms, 24 k-points, bands at 5 k-points): 31 s on 32 vCPUs (AMD EPYC).", "r²SCAN+rVV10 single point with independent-particle optics (48 atoms, 48 k-points, 24-point k-mesh for the optics, 203 bands, k·p interpolation between the k-points): 34 s on 16 vCPUs (AMD EPYC).", "r²SCAN+rVV10 single point with independent-particle optics (48 atoms, 48 k-points, 1 k-point for the optics, 67 empty bands): 34 s on 16 vCPUs (Intel Xeon).", "Together these used 35 vCPU-minutes."]}}